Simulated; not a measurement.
{"formula": "Y6PdS4", "space_group": "Cmcm", "property": "magnetic moments under pressure", "method": {"name": "r²SCAN, from cells of slightly less and more volume with the shape and atoms relaxed, at 0 K", "program": "dft", "known_error": "In our tests of r²SCAN on three strongly magnetic metals, the net moment's fall with pressure was within 12% of the measured one in two of them, but three times too small in YFe₂, and in 29 crystals whose d ln m/d ln V was 1 or more, another meta-GGA found no magnetic order in half, and typically differed by a factor of two in the rest."}, "caution": "The crystal's structure or ground state is in some doubt; see the notes after the results.", "structure": {"cell": {"a": 3.861, "b": 12.893, "c": 20.197}, "sites": [["Y", "4a", 0, 0, 0], ["Y", "4c", 0, 0.1727, 0.25], ["Y", "8f", 0, 0.2733, 0.5859], ["Y", "8f", 0, 0.4454, 0.1644], ["Pd", "4c", 0, 0.8357, 0.25], ["S", "8f", 0, 0.0874, 0.1235], ["S", "8f", 0, 0.3608, 0.0391]], "relaxed_in": "r²SCAN", "starting_structure": "a guess, made by putting other elements into another crystal's structure, and relaxing or resizing it with learned potentials"}, "values": {"log_moment_slope_with_log_volume": 0.47, "hydrostatic_bulk_modulus_GPa": 85.3}, "ground_state": {"method": "r²SCAN", "program": "dft", "energy_above_hull_meV_per_atom": 0, "magnetic_order": "ferromagnetic", "kind_of_order_is_decided_in_this_method": false}, "notes_on_the_results": {"notes": ["With 2% less and more volume (steps of 0.02 in ln V), and the shape and atoms relaxed, in the same magnetic order, the pressure changes by +1.78 and −1.63 GPa, which is a bulk modulus of 85.3 GPa. Each 1% of volume changes a by 0.32%, b by 0.33% and c by 0.35%.", "The integral of the spin density's size, which is 0.07 μB per atom, changes by −1.13% when squeezed and by +0.74% when stretched, so d ln m/d ln V is 0.47. The net moment changes by −0.001 and −0.003 μB per formula unit.", "The remaining notes are on the crystal's structure and ground state.", "The magnetic order is undecided, since a rougher run with opposed spins, which are slight within the atomic spheres, ended near or below parallel spins and wasn't followed up. DFT often gives a metal weak moments that the real one lacks, so this one's may not be real."]}, "run_times": {"this_property": ["r²SCAN relaxation in a fixed cell, 6 runs (22 atoms, 216 k-points, spin-polarised): from 1.8 min (3 steps) to 6.3 min (4 steps) on 16 vCPUs, summing to 18 min."]}}